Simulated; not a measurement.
{"formula": "Tl4Ta2S11", "space_group": "P-1", "property": "each d shell's own U and V, and the gap and moments with them", "method": {"name": "linear response for U and V, starting from the crystal as relaxed in r²SCAN+rVV10", "program": "dft", "settings": {"element": "Ta"}, "run_in": "PBEsol+U+V", "as_run": ["The DFT code calculated U and V by linear response in PBEsol, without spin and with no atom moved, and repeated that until they were self-consistent."], "by_quantity": ["band gap: PBEsol with its own U and V"], "in_general": "U, the repulsion within a d shell, and V, that with the ligands' p shells, come from their occupations' response to shifted levels, self-consistently in PBEsol, on the ground state's structure and magnetic order. A U belongs to its functional and orbitals, here the 2+ ions'. Gaps missed measured ones by 0.7 eV on average. A 3d oxide's valence top can be falsely O p, as in LiCoO₂. The DFT code calculates the states, their responses and each U and V. Our own scripts take means, gaps and orbitals' shares from its outputs, and the middle of any V that it gives only as a range.", "caveats": ["U and V are calculated, but the orbitals on which they act were chosen here partly for giving gaps nearer to some measured ones, perhaps including this crystal's."]}, "notes": ["The DFT code calculated U and V by linear response in PBEsol, without spin and with no atom moved, and repeated that until they were self-consistent."], "structure": {"cell": {"a": 7.716, "b": 8.872, "c": 13.251, "alpha": 73.02, "beta": 88.76, "gamma": 85.9}, "sites": [["Tl", "2i", 0.0035, 0.278, 0.3834], ["Tl", "2i", 0.2494, 0.5902, 0.9169], ["Tl", "2i", 0.2819, 0.0278, 0.9316], ["Tl", "2i", 0.4347, 0.2391, 0.522], ["Ta", "2i", 0.1644, 0.8887, 0.3105], ["Ta", "2i", 0.3824, 0.631, 0.198], ["S", "2i", 0.0295, 0.3208, 0.616], ["S", "2i", 0.0966, 0.9337, 0.7484], ["S", "2i", 0.1028, 0.5589, 0.1532], ["S", "2i", 0.1081, 0.8003, 0.1318], ["S", "2i", 0.1322, 0.1381, 0.1693], ["S", "2i", 0.2296, 0.9593, 0.4571], ["S", "2i", 0.2307, 0.5989, 0.3903], ["S", "2i", 0.3826, 0.5156, 0.685], ["S", "2i", 0.4583, 0.3467, 0.257], ["S", "2i", 0.4666, 0.8675, 0.2465], ["S", "2i", 0.4813, 0.2994, 0.9636]], "relaxed_in": "r²SCAN+rVV10", "starting_structure": "a measured one from the Crystallography Open Database"}, "values": {"mean_U_by_linear_response_in_eV": 3.03, "mean_V_to_the_ligands_by_linear_response_in_eV": 0.32, "band_gap_by_PBEsol+U+V_in_eV": 1.56, "largest_moment_of_an_atom_by_PBEsol+U+V_in_μB": 0, "d_share_of_the_valence-band_top_by_PBEsol+U+V_in_%": 3}, "notes_on_the_results": {"notes": ["U: Ta1 3.04 and Ta2 3.03 eV. V: Ta–S 0.44 eV at 2.28 Å and 0.25 eV at 2.75 Å, with 0.21 to 0.41 eV at lengths between.", "Raising the d levels of one Ta atom drives electrons out of its shell at 0.666 per eV with the potential held, and at 0.227 once the other electrons have responded. U is roughly the difference of those two rates' reciprocals.", "Occupations of the natural d orbitals, out of 1: Ta1, 3.34 electrons, 0.38 × 3, 0.27, 0.26 of each spin; Ta2, 3.33 electrons, 0.38 × 3, 0.27, 0.25 of each spin.", "Band gap: U and V give 1.56 eV, the same U alone gives 1.49 eV, and plain PBEsol gives 1.32 eV.", "Within 0.3 eV of the k-mesh's band edges, the valence band is 83% S p and 3% Ta d, and the conduction band 38% S p, 34% Ta d and 28% other orbitals. Here d is counted on the 2+ ions' orbitals, and the other orbitals are all the rest, such as s bands and the other cations' empty shells."]}, "run_times": {"this_calculation": ["PBEsol+U+V self-consistent Hubbard parameters by DFPT with ground states and bands (34 atoms, 2 k-points, 4-point q-mesh): 12 min on 32 vCPUs (AMD EPYC)."]}}